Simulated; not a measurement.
{"formula": "GaSe", "space_group": "P6_3/mmc", "property": "phonon spectrum", "method": {"name": "harmonic phonons by finite displacements in r²SCAN+rVV10", "program": "The DFT code for the forces and phonopy 4.13 for the interpolation, with our own scripts for the force constants and sums", "known_error": "In our tests of r²SCAN on insulators without moments, the highest optical frequency at Γ, without any longitudinal shift, was typically 1.3% from the measured one (91 crystals) and the entropy at 298 K 1.2% (62), with nine in ten within about 6 and 4%, but one soft polar mode was 30% too low."}, "notes": ["The force constants are from frozen waves at 8 distinct wavevectors, on a superlattice that is at least 15 Å across.", "The LO–TO splitting is from Born charges and ε∞ found by perturbation theory with r²SCAN.", "The sums over the modes are given whether or not the crystal survives to each temperature, and leave out anharmonicity and thermal expansion.", "An instability between the calculated wavevectors could be missed, as could a weak one to a uniform strain.", "The Debye temperature is that of a Debye spectrum with the same mean frequency, and can lie far from the usual one, which rests on the sound waves.", "The dispersion's lines are in the reciprocal axes of the conventional cell, and run from Γ up to the wave that doubles the primitive cell. A point with * is interpolated, which is least sure for the lowest branches, and can make a real mode imaginary. At ζ = 0 the longitudinal modes have their shift for that direction.", "The remaining notes are on the crystal's structure and ground state.", "The gap in r²SCAN+rVV10 is typically 20 to 30% too narrow, by our tests."], "values": {"has_imaginary_modes": false, "highest_frequency_cm-1": 310, "optical_frequencies_at_gamma_cm-1": [18, 18, 36, 57, 57, 59, 59, 129, 135, 208, 208, 208, 208, 213, 213, 213, 213, 239, 247, 310, 310], "frequencies_at_zone_boundary_cm-1": {"A": [13, 13, 13, 13, 25, 25, 58, 58, 58, 58, 132, 132, 208, 208, 208, 208, 213, 213, 213, 213, 247, 247, 310, 310], "M": [66, 68, 72, 74, 77, 77, 92, 93, 125, 129, 166, 168, 203, 205, 210, 211, 217, 217, 234, 237, 237, 240, 300, 301], "L": [66, 66, 74, 74, 76, 76, 93, 93, 127, 127, 167, 167, 204, 204, 211, 211, 217, 217, 235, 235, 239, 239, 300, 300]}, "dispersion_cm-1": {"(ζ, 0, 0)": {"ζ = 0": [0, 0, 0, 18, 18, 36, 57, 57, 59, 59, 129, 135, 208, 208, 208, 208, 213, 213, 213, 239, 247, 252, 309, 310], "ζ = 1/8*": [22, 31, 36, 37, 55, 58, 66, 68, 83, 85, 127, 132, 206, 207, 208, 208, 212, 213, 230, 236, 244, 251, 306, 306], "ζ = 1/4": [49, 51, 54, 57, 81, 81, 83, 87, 113, 117, 135, 136, 199, 200, 204, 205, 210, 211, 240, 243, 245, 248, 301, 301], "ζ = 3/8*": [64, 66, 67, 70, 76, 83, 90, 92, 123, 127, 155, 158, 203, 204, 206, 208, 209, 211, 239, 240, 241, 244, 300, 300], "ζ = 1/2": [66, 68, 72, 74, 77, 77, 92, 93, 125, 129, 166, 168, 203, 205, 210, 211, 217, 217, 234, 237, 237, 240, 300, 301]}, "(ζ, ζ, 0)": {"ζ = 0": [0, 0, 0, 18, 18, 36, 57, 57, 59, 59, 129, 135, 208, 208, 208, 208, 213, 213, 213, 239, 247, 252, 309, 310], "ζ = 1/6*": [53, 54, 72, 75, 78, 83, 97, 98, 113, 117, 136, 138, 199, 199, 207, 208, 213, 214, 237, 241, 242, 245, 299, 299], "ζ = 1/4": [67, 70, 72, 73, 98, 99, 117, 118, 123, 126, 151, 154, 202, 203, 212, 214, 218, 220, 229, 232, 232, 235, 296, 297], "ζ = 1/3*": [66, 66, 80, 80, 106, 109, 126, 126, 126, 127, 157, 157, 203, 203, 218, 220, 222, 222, 224, 226, 226, 226, 295, 295], "ζ = 1/2": [66, 68, 72, 74, 77, 77, 92, 93, 125, 129, 166, 168, 203, 205, 210, 211, 217, 217, 234, 237, 237, 240, 300, 301]}, "(0, 0, ζ)": {"ζ = 0": [0, 0, 0, 18, 18, 36, 57, 57, 59, 59, 129, 135, 208, 208, 208, 208, 213, 213, 213, 213, 247, 247, 309, 310], "ζ = 1/8*": [3, 3, 7, 18, 18, 35, 57, 57, 59, 59, 129, 135, 208, 208, 208, 208, 213, 213, 213, 213, 247, 247, 310, 310], "ζ = 1/4*": [7, 7, 13, 17, 17, 33, 58, 58, 59, 59, 130, 134, 208, 208, 208, 208, 213, 213, 213, 213, 247, 247, 310, 310], "ζ = 3/8*": [10, 10, 15, 15, 19, 30, 58, 58, 59, 59, 131, 133, 208, 208, 208, 208, 213, 213, 213, 213, 247, 247, 310, 310], "ζ = 1/2": [13, 13, 13, 13, 25, 25, 58, 58, 58, 58, 132, 132, 208, 208, 208, 208, 213, 213, 213, 213, 247, 247, 310, 310]}}, "density_of_states": {"bin_width_cm-1": 20, "percent_of_modes": [0, 2, 4, 16, 9, 6, 9, 4, 1, 1, 23, 12, 6, 0, 5, 3]}, "mean_frequency_cm-1": 164, "mean_frequency_by_element_cm-1": {"Ga": 173, "Se": 155}, "debye_temperature_of_the_mean_frequency_K": 315, "widest_gap_cm-1": 43, "branch_groups": [{"branches": 12, "range_cm-1": [0, 168], "kinetic_energy_percent": {"Se": 55, "Ga": 45}}, {"branches": 10, "range_cm-1": [199, 252], "kinetic_energy_percent": {"Se": 50, "Ga": 50}}, {"branches": 2, "range_cm-1": [295, 310], "kinetic_energy_percent": {"Ga": 84, "Se": 16}}], "zero_point_energy_meV_per_atom": 30.5, "vibrational_free_energy_meV_per_atom": {"50 K": 30, "100 K": 25, "200 K": 5, "298 K": -26, "600 K": -165, "1000 K": -409}, "vibrational_entropy_J_per_K_mol_atoms": {"50 K": 4.4, "100 K": 12.6, "200 K": 26.0, "298 K": 35.0, "600 K": 51.9, "1000 K": 64.5}, "isochoric_heat_capacity_J_per_K_mol_atoms": {"50 K": 7.9, "100 K": 15.9, "200 K": 21.8, "298 K": 23.4, "600 K": 24.6, "1000 K": 24.8}, "isochoric_specific_heat_at_298_K_J_per_g_K": 0.315, "mean_on_site_force_constant_N_per_m": {"Ga": 152, "Se": 134}, "rms_displacement_along_one_axis_at_298_K_Å": {"Ga": 0.107, "Se": 0.103}, "rms_displacement_along_one_axis_at_0_K_Å": {"Ga": 0.045, "Se": 0.043}, "rms_displacement_by_axis_at_298_K_Å": {"Ga": {"c": 0.116, "perpendicular to c": 0.102}, "Se": {"c": 0.116, "perpendicular to c": 0.096}}}, "measured": ["Measured: Debye temperature 190 K (hexagonal, 0 K).", "Measured: Debye temperature 190 K (hexagonal, at 0 K).", "Measured: heat capacity 48.5 J/(mol K), or 24.2 J/(K·mol of atoms) (298 K).", "Measured: heat capacity 48.5 J/(mol K) (298 K).", "Measured: highest zone-centre phonon 306.4 cm⁻¹ (hexagonal layered (beta), single crystal, Raman scattering).", "Measured: standard entropy 35.1 J/(K·mol of atoms) (298 K).", "Measured: standard entropy 70.3 J/(mol K) (298 K)."], "structure": {"cell": {"a": 3.754, "c": 16.115}, "sites": [["Ga", "4f", "1/3", "2/3", 0.1745], ["Se", "4f", "1/3", "2/3", 0.6027]], "relaxed_in": "r²SCAN+rVV10", "starting_structure": "a measured one from the Crystallography Open Database"}, "ground_state": {"method": "r²SCAN+rVV10", "program": "dft", "energy_above_hull_meV_per_atom": 0, "magnetic_order": "none"}, "notes_on_the_results": {"notes": ["The optical frequencies at Γ are without the shift of the longitudinal modes, which takes none above the highest.", "The zone's boundary is listed only where a wave doubles the cell. The softest mode there has 53% of its kinetic energy on Se and 47% on Ga, and moves the atoms mostly perpendicular to c."]}, "run_times": {"this_property": ["r²SCAN+rVV10 single point, 5 runs (8 atoms, 128 k-points): 13 to 29 s each on 4 vCPUs (AMD EPYC), summing to 2.1 min.", "r²SCAN+rVV10 single point, 25 runs: from 16 s (16 atoms, 64 k-points) to 53 s (32 atoms, 32 k-points) on 16 vCPUs (AMD EPYC), summing to 13 min.", "r²SCAN DFPT permittivity and Born charges with their ground state (8 atoms, 128 k-points, 432-point k-mesh for the density and further k-points of its own for the field's response): 32 s on 16 vCPUs (AMD EPYC).", "phonopy, phonon spectrum and thermal properties from given force constants (8 atoms): 3 s on 4 vCPUs (AMD EPYC).", "phonopy, phonon density of states from given force constants (8 atoms): 3 s on 4 vCPUs (AMD EPYC).", "phonopy, phonon dispersion from given force constants (8 atoms): 2 s on 4 vCPUs (AMD EPYC).", "Together these used 3.8 vCPU-hours."]}}